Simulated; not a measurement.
{"formula": "Y2ZnSe", "space_group": "Cmcm", "property": "orbital make-up of the electronic states", "method": {"name": "r²SCAN, with Löwdin's projections of the states", "program": "our DFT code", "known_error": "In our tests on 61 crystals, our DFT code and VASP agreed within 0.05 eV on a centre and 1 point on a share nine times in ten, but another choice of orbitals often changes a share by 10 to 60% of itself, and typically moves a centre by 0.1 eV, or by 0.3 for an early metal's d and 0.7 for a metal's p."}, "notes": ["Our DFT code projects the states on free atoms' orbitals, made orthogonal by Löwdin's method, and our own script averages over energy, so counts and shares are approximate.", "A shell's centre is the mean energy of the middle 80% of its filled states, over all its element's atoms, and its marks are the means around their 10% and 90% points. Its count includes its share of the bonds, so a formally empty shell has one too.", "In our tests against measurement (in arXiv:1505.05245 and arXiv:2007.11150), r²SCAN put the d states of Zn and Cd 1.6 to 3.2 eV too high.", "Energies are from the Fermi level, and states are counted down to −17 eV. A shell may have gaps between its marks, so its centre is a mean and needn't be a level. Weight in a distant band can pull a mark far out, and the centre too.", "Densities of states are of both spins, and are converged to about 5%, except beside narrow peaks and in dips. Those at the Fermi level are averaged over about 0.1 eV, so beside a steep edge they take in its tail.", "The rest of the states lies in shells that aren't named, such as most elements' outer s, or in no orbital, as between the atoms. Most metals' empty p shells aren't projected on, so their neighbours' counts and shares take in part of that weight.", "The d shell of Y is wide enough to take in part of the neighbours' states, so its weight in the filled states and at the Fermi level can be too high.", "These states are calculated without spin–orbit coupling, which would split Se 4p."], "structure": {"cell": {"a": 4.056, "b": 22.697, "c": 4.143}, "sites": [["Y", "4c", 0, 0.0678, 0.25], ["Y", "4c", 0, 0.321, 0.25], ["Zn", "4c", 0, 0.4617, 0.25], ["Se", "4c", 0, 0.1936, 0.25]], "relaxed_in": "r²SCAN", "starting_structure": "a calculated one from the Alexandria database"}, "values": {"filled_shells": {"Y 4d": {"electrons_per_atom": 2.3, "centre_eV": -2.31, "lower_mark_eV": -7.1, "upper_mark_eV": -0.3}, "Zn 3d": {"electrons_per_atom": 9.9, "centre_eV": -7.16, "lower_mark_eV": -7.4, "upper_mark_eV": -6.9}, "Se 4p": {"electrons_per_atom": 4.6, "centre_eV": -4.86, "lower_mark_eV": -6.0, "upper_mark_eV": -3.8}}, "states_at_the_fermi_level_per_eV_per_atom": 0.64, "mean_states_per_eV_per_atom_in_ranges_from_the_fermi_level": {"−1.5 to 0 eV": 0.58, "−0.3 to 0 eV": 0.59, "0 to 0.3 eV": 0.57, "0 to 1.5 eV": 0.62}, "shares_at_the_fermi_level_percent": {"Y 4d": 78, "Se 4p": 3, "Zn 3d": 1, "the rest": 19}, "states_at_the_fermi_level_per_eV_per_atom_of_its_element": {"Y 4d": 1.0, "Zn 3d": 0.021, "Se 4p": 0.066}}, "ground_state": {"method": "r²SCAN", "program": "our DFT code", "energy_above_hull_meV_per_atom": 0, "magnetic_order": "none"}, "notes_on_the_results": {"notes": ["Within 1.5 eV of the Fermi level the density of states, per eV and atom and averaged over about 0.1 eV, is highest (0.85) at −0.80 eV. Within 1.5 eV of the Fermi level it is lowest (0.22) at the lower end of that range."]}, "run_times": {"this_property": ["Our DFT code, r²SCAN single point with density of states, 2 runs (8 atoms, 4,624-point k-mesh for the density of states, spin-polarised): 1.8 min (9×9×9 k-mesh) and 3.1 min (2,548 k-points) on 16 vCPUs (AMD EPYC)."]}}